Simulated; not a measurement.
{"formula": "ScHf3Ni2", "space_group": "Pmc2_1", "property": "plasma frequency and Fermi velocity", "method": {"name": "r²SCAN", "program": "The DFT code and BoltzTraP2 26.3.1", "known_error": "In our tests on 28 metals, its plasma frequencies missed the measured ones by 13% in the median and were mostly too high, most of all in the magnets Fe and FeSn, at 1.7 and 2.6 times the measured."}, "notes": ["BoltzTraP2 interpolated the bands from 168 irreducible k-points. The sums over the Fermi surface are at 300 K, without spin–orbit coupling. The plasma frequency is Drude's, unscreened. All electrons are taken to have one mean free path λ, which isn't calculated. Correlations that make electrons heavier are left out."], "structure": {"cell": {"a": 4.465, "b": 7.745, "c": 6.326}, "sites": [["Sc", "2a", 0, 0.0742, 0], ["Hf", "2a", 0, 0.3337, 0.3644], ["Hf", "2b", 0.5, 0.1621, 0.6672], ["Hf", "2b", 0.5, 0.4261, 0.0286], ["Ni", "2a", 0, 0.3435, 0.7608], ["Ni", "2b", 0.5, 0.1635, 0.2704]], "relaxed_in": "r²SCAN", "starting_structure": "a calculated one from the Alexandria database"}, "values": {"plasma_frequency_eV": 2.39, "rms_fermi_velocity_1e5_m_per_s": 2.85, "resistivity_times_mean_free_path_1e-16_ohm_m2": 26.7, "lowest_plasma_frequency_eV": 1.47, "highest_plasma_frequency_eV": 3.43, "resistivity_times_mean_free_path_along_best_axis_1e-16_ohm_m2": 14.1, "resistivity_times_mean_free_path_along_worst_axis_1e-16_ohm_m2": 57.5}, "ground_state": {"method": "r²SCAN", "program": "dft", "energy_above_hull_meV_per_atom": 5, "magnetic_order": "none"}, "notes_on_the_results": {"notes": ["The plasma frequency is 3.43 eV along c, 1.80 along b and 1.47 along a, with a root mean square of 2.39. On their own k-mesh, these sums have 0.49 states per eV and atom at the Fermi level.", "The resistivity times λ is 14.1 × 10⁻¹⁶ Ω m² along c, 41.4 along b and 57.5 along a, with a harmonic mean of 26.7."]}, "run_times": {"this_property": ["r²SCAN single point with band energies, 3 runs (12 atoms, 200 k-points): from 39 s (bands at 75 k-points) to 75 s (bands at 320 k-points) on 16 vCPUs (Intel Xeon), summing to 2.6 min.", "BoltzTraP2, band interpolation and Boltzmann transport, 2 runs (12 atoms, 8 bands): 3 s (75 irreducible k-points) and 4 s (168 irreducible k-points) on 4 vCPUs (AMD EPYC).", "Together these used 42 vCPU-minutes."]}}